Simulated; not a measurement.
{"material": "amorphous SiO₂/largely crystalline HfO₂ with an oxide layer of 75% Sr and 25% Zr", "family": "dipole layers between amorphous silica and largely crystalline hafnia", "design": {"dopant": "Sr", "codopant": "Zr", "share": 25}, "added_cations_1e14_per_cm2": {"Sr": 5.44, "Zr": 1.81}, "method": "Learned potentials made this structure. NEP89 quenched the two films, and PET-MAD relaxed them, and then, with every mass set to 25 u, melted the middle of the stack at 5000 K, held it at 3200 K for 4.5 ps, cooled it to 1400 K in 9 ps and then to 100 K, and relaxed it. r²SCAN at 500 eV (PAW, Γ point, dipole correction) then relaxed it for up to 12 steps, towards 0.12 eV/Å. Atoms tagged 0 stayed where the potentials put them, and those tagged 2 moved as one body. The undoped stacks' and crystalline oxides' values were calculated beforehand in the DFT code, with the same PAW files. A threshold shift is the vacuum step of a blank, which is the same stack with a layer of HfO₂, less this stack's.", "check_against_measurements": "This method missed its check: for six elements, differences between mean shifts were 0.32 V off, where 0.25 was allowed and predicting no change gives 0.44. That supports a large change's direction, and not its size. The other quantities are unchecked. Measured with Sr alone, in other stacks: the most negative of five caps of unknown dose (Kirsch et al., Applied Physics Letters, 2008), whose shifts were 0.25 to 0.6 V in size (Sivasubramani et al., VLSI Symposium 2007). No measured shift was compared for Zr.", "limits": "There is no silicon channel, gate metal or fixed charge, and the layer was put at the interface by hand. The potentials have no explicit long-range electrostatics. PET-MAD's energies favour large dipoles more than r²SCAN's do, so it probably exaggerates differences between layers. The slab's free faces can set its gap. The melt's height is fixed by an assumed volume for each oxide, which the added thickness mostly repeats.", "note": "This is one small glass. Its step scatters from glass to glass by 0.6 to 1.2 V, depending on the layer, so only the mean of many is a prediction. A state's shares are as the DFT code divides it among the atoms, and another division would give other shares.", "zero_of_the_shifts": "The blank only adds HfO₂ to HfO₂, which should shift nothing, yet its vacuum step lies 0.26 ± 0.05 V from that of the stack with no layer, for an unknown cause. So the zero of these shifts is unsure by about that much, and those from the blank were mostly more negative than the measured ones.", "threshold_shift_of_all_cells_V": {"mean": -1.057, "standard_error": 0.075, "cells": 128, "mean_from_the_stack_with_no_layer": -0.793}, "r2SCAN": {"vacuum_step_hafnia_less_silica_eV": -0.181, "slab_gap_eV": 3.997, "highest_filled_state_shares": {"O": 0.95, "Si": 0.02, "Hf": 0.01, "Zr": 0.0, "Sr": 0.02}, "lowest_empty_state_shares": {"O": 0.67, "Si": 0.18, "Hf": 0.01, "Zr": 0.01, "Sr": 0.12}, "threshold_shift_V": -1.201, "largest_force_left_eV_per_angstrom": 0.074, "dopants": {"Sr": {"effective_coordination_number": 4.49, "oxygen_bond_angstrom": 2.495, "share_of_its_oxygens_on_Si": 0.45, "share_of_its_oxygens_on_Hf": 0.55}, "Zr": {"effective_coordination_number": 4.29, "oxygen_bond_angstrom": 2.023, "share_of_its_oxygens_on_Si": 0.1, "share_of_its_oxygens_on_Hf": 0.8}}, "Si_O_Si_bridges": 44, "oxygens_on_one_Si": 8, "O_O_bonds": 0}, "structure_from_the_learned_potentials": {"cell_angstrom": [10.5, 10.5, 29.0], "elements": "O O O O O O O O Si O Si O O O Si O Si O O Si O Si O O Si Si Si O O O Si O O O Si O Si O O O Si O O O O O O O O Si Si Si Si O Si O O O O Si O O Si O Si O Si O O O Si Si Hf O O Hf Hf O O O O Hf O O O O O Hf O Hf O O O O Hf O O Hf O Hf O Hf O O O O O O Hf O O O O Hf Hf Hf O Hf O O Hf O O O Hf O Hf O O O Hf Hf O O Hf O Hf O O O Hf O Hf O Zr Sr Sr O Sr Sr O O O Zr O Sr O O O O Sr O", "tags": "001010101101101100101000000111100101010101101000101000101111001110101011212122221212212111121121211212122211222212112122112122122122112111121211111111111111111111", "positions_angstrom": [[5.346, 7.885, 5.444], [6.791, 5.822, 5.844], [7.699, 8.838, 12.012], [0.037, 2.566, 6.66], [8.851, 5.984, 12.185], [3.437, 4.273, 8.078], [8.064, 3.599, 12.174], [1.665, 0.792, 5.691], [3.178, 9.057, 11.034], [5.83, 0.464, 10.033], [1.586, 2.216, 6.454], [7.445, 5.073, 10.022], [8.373, 10.13, 9.968], [2.336, 8.826, 7.19], [7.325, 0.726, 9.45], [1.798, 3.478, 9.944], [7.77, 0.373, 6.292], [4.191, 5.452, 5.82], [6.35, 3.147, 14.444], [1.474, 7.513, 7.666], [5.161, 2.067, 12.206], [8.383, 5.905, 6.114], [7.542, 0.557, 7.888], [5.347, 9.317, 7.64], [9.937, 8.491, 5.904], [5.214, 8.133, 8.755], [2.143, 9.734, 5.829], [0.623, 4.496, 12.04], [3.451, 8.142, 12.314], [3.979, 8.31, 9.77], [8.563, 2.222, 11.507], [5.153, 6.782, 7.839], [8.458, 3.424, 7.979], [4.012, 1.867, 14.57], [2.932, 2.97, 8.894], [3.629, 0.113, 11.236], [5.375, 6.476, 6.242], [9.47, 7.919, 10.161], [8.534, 5.994, 7.739], [1.548, 9.148, 10.718], [9.028, 3.075, 6.481], [4.1, 4.296, 13.564], [9.967, 4.674, 9.64], [8.937, 9.77, 5.993], [0.76, 6.995, 11.82], [9.098, 7.178, 5.367], [3.725, 9.862, 5.388], [1.899, 6.135, 6.887], [7.725, 2.125, 10.121], [8.52, 4.809, 8.849], [8.005, 8.635, 10.429], [2.922, 4.879, 6.648], [5.168, 9.394, 6.011], [10.449, 7.977, 7.358], [8.491, 9.915, 13.01], [0.84, 8.941, 5.125], [6.662, 8.091, 9.624], [10.123, 2.35, 11.031], [7.586, 9.893, 14.377], [0.356, 3.734, 10.628], [6.382, 10.398, 5.578], [2.355, 1.893, 7.84], [0.567, 7.855, 10.453], [4.108, 2.382, 9.809], [4.923, 2.882, 13.714], [8.192, 1.866, 5.784], [4.696, 1.29, 10.869], [2.261, 3.598, 5.856], [1.401, 7.125, 9.239], [8.988, 4.465, 5.629], [10.395, 5.84, 12.634], [7.574, 5.087, 11.684], [3.925, 2.37, 23.45], [1.454, 4.039, 20.195], [2.636, 4.123, 23.82], [5.755, 7.578, 18.238], [1.259, 4.122, 22.35], [0.137, 9.372, 22.054], [7.917, 5.865, 21.86], [7.911, 9.367, 21.859], [1.536, 5.541, 18.036], [3.921, 9.37, 23.451], [4.722, 4.648, 16.712], [5.39, 5.871, 22.052], [5.075, 7.62, 23.871], [3.941, 4.238, 19.712], [2.663, 9.37, 21.868], [5.464, 4.074, 18.392], [1.809, 9.634, 18.041], [0.183, 4.004, 18.417], [6.856, 2.536, 18.128], [7.881, 7.618, 23.812], [4.035, 0.705, 20.033], [6.715, 5.805, 18.226], [1.258, 7.623, 22.352], [9.304, 7.512, 19.935], [2.63, 0.62, 23.822], [2.854, 9.531, 19.782], [3.932, 6.977, 18.761], [3.927, 5.87, 23.448], [9.495, 2.311, 18.107], [6.51, 4.121, 22.345], [6.471, 0.282, 16.63], [10.322, 7.622, 23.875], [5.077, 4.12, 23.873], [2.633, 7.623, 23.824], [9.709, 10.47, 16.716], [4.298, 2.272, 18.086], [9.17, 9.37, 23.443], [2.667, 5.874, 21.867], [0.139, 2.372, 22.054], [5.386, 9.372, 22.055], [6.784, 4.063, 20.204], [9.172, 2.371, 23.444], [8.14, 2.36, 19.713], [0.314, 0.648, 18.309], [5.073, 0.621, 23.875], [5.564, 0.723, 18.393], [7.88, 0.623, 23.808], [10.32, 0.621, 23.872], [0.06, 6.141, 16.286], [6.795, 0.63, 20.059], [7.883, 4.123, 23.821], [6.648, 7.674, 20.209], [6.503, 0.622, 22.343], [7.914, 2.379, 21.86], [8.272, 9.118, 19.876], [0.142, 5.873, 22.059], [10.324, 4.119, 23.874], [1.582, 2.308, 18.134], [1.256, 0.622, 22.35], [9.171, 5.869, 23.446], [9.419, 5.598, 17.99], [5.138, 7.742, 16.304], [6.506, 7.622, 22.342], [7.419, 8.846, 18.058], [2.559, 5.88, 19.694], [9.358, 0.329, 19.656], [1.81, 7.708, 20.257], [2.665, 2.368, 21.868], [8.235, 5.798, 19.674], [5.387, 2.372, 22.055], [2.923, 2.39, 19.717], [0.265, 4.137, 16.274], [3.135, 8.426, 16.765], [5.885, 5.6, 14.893], [3.919, 5.726, 11.689], [1.497, 0.608, 20.17], [8.022, 2.155, 15.923], [5.128, 10.284, 14.481], [9.025, 7.494, 15.969], [6.226, 5.643, 12.295], [3.071, 9.58, 15.302], [8.251, 9.263, 16.22], [1.687, 7.299, 16.037], [2.782, 3.397, 16.0], [8.3, 0.985, 12.494], [9.985, 9.577, 13.301], [0.175, 6.075, 14.171], [4.502, 9.398, 18.371], [1.412, 8.511, 13.865], [9.297, 4.054, 19.986]]}, "structure_after_r2SCAN": {"cell_angstrom": [10.5, 10.5, 29.0], "elements": "O O O O O O O O Si O Si O O O Si O Si O O Si O Si O O Si Si Si O O O Si O O O Si O Si O O O Si O O O O O O O O Si Si Si Si O Si O O O O Si O O Si O Si O Si O O O Si Si Hf O O Hf Hf O O O O Hf O O O O O Hf O Hf O O O O Hf O O Hf O Hf O Hf O O O O O O Hf O O O O Hf Hf Hf O Hf O O Hf O O O Hf O Hf O O O Hf Hf O O Hf O Hf O O O Hf O Hf O Zr Sr Sr O Sr Sr O O O Zr O Sr O O O O Sr O", "tags": "001010101101101100101000000111100101010101101000101000101111001110101011212122221212212111121121211212122211222212112122112122122122112111121211111111111111111111", "positions_angstrom": [[5.346, 7.885, 5.444], [6.791, 5.822, 5.844], [7.595, 8.799, 11.955], [0.037, 2.566, 6.66], [8.814, 5.954, 12.093], [3.437, 4.273, 8.078], [8.067, 3.556, 12.156], [1.665, 0.792, 5.691], [3.15, 9.014, 11.028], [5.79, 0.368, 9.953], [1.586, 2.216, 6.454], [7.42, 5.03, 10.004], [8.367, 10.098, 9.95], [2.336, 8.826, 7.19], [7.297, 0.678, 9.444], [1.783, 3.441, 9.931], [7.77, 0.373, 6.292], [4.191, 5.452, 5.82], [6.303, 2.9, 14.398], [1.474, 7.513, 7.666], [5.219, 1.946, 12.117], [8.383, 5.905, 6.114], [7.542, 0.557, 7.888], [5.347, 9.317, 7.64], [9.937, 8.491, 5.904], [5.214, 8.133, 8.755], [2.143, 9.734, 5.829], [0.558, 4.381, 12.01], [3.445, 8.136, 12.331], [3.971, 8.284, 9.764], [8.524, 2.168, 11.485], [5.153, 6.782, 7.839], [8.458, 3.424, 7.979], [3.976, 1.566, 14.394], [2.932, 2.97, 8.894], [3.587, 0.075, 11.172], [5.375, 6.476, 6.242], [9.456, 7.881, 10.147], [8.534, 5.994, 7.739], [1.523, 9.086, 10.727], [9.028, 3.075, 6.481], [4.074, 4.058, 13.502], [9.97, 4.661, 9.618], [8.937, 9.77, 5.993], [0.744, 6.88, 11.781], [9.098, 7.178, 5.367], [3.725, 9.862, 5.388], [1.899, 6.135, 6.887], [7.636, 2.08, 10.13], [8.52, 4.809, 8.849], [7.994, 8.598, 10.398], [2.922, 4.879, 6.648], [5.168, 9.394, 6.011], [10.449, 7.977, 7.358], [8.439, 9.84, 12.948], [0.84, 8.941, 5.125], [6.67, 8.06, 9.574], [10.064, 2.276, 10.927], [7.549, 9.798, 14.317], [0.32, 3.661, 10.581], [6.382, 10.398, 5.578], [2.355, 1.893, 7.84], [0.548, 7.8, 10.454], [4.114, 2.354, 9.778], [4.894, 2.649, 13.64], [8.192, 1.866, 5.784], [4.683, 1.215, 10.799], [2.261, 3.598, 5.856], [1.387, 7.097, 9.226], [8.988, 4.465, 5.629], [10.337, 5.732, 12.568], [7.538, 5.03, 11.667], [3.693, 1.933, 23.313], [1.218, 3.61, 20.038], [2.404, 3.686, 23.683], [5.544, 7.147, 18.153], [1.027, 3.685, 22.213], [-0.095, 8.935, 21.917], [7.685, 5.428, 21.723], [7.679, 8.93, 21.722], [1.24, 5.191, 17.93], [3.689, 8.933, 23.314], [4.506, 4.23, 16.585], [5.158, 5.434, 21.915], [4.843, 7.183, 23.734], [3.702, 3.813, 19.563], [2.431, 8.933, 21.731], [5.232, 3.632, 18.259], [1.618, 9.252, 17.919], [-0.052, 3.587, 18.272], [6.623, 2.079, 18.003], [7.649, 7.182, 23.675], [3.807, 0.298, 19.897], [6.482, 5.367, 18.074], [1.026, 7.186, 22.215], [9.085, 7.067, 19.786], [2.398, 0.183, 23.685], [2.621, 9.123, 19.669], [3.704, 6.505, 18.565], [3.695, 5.433, 23.311], [9.274, 1.879, 17.967], [6.278, 3.684, 22.208], [6.211, -0.17, 16.506], [10.09, 7.186, 23.738], [4.845, 3.684, 23.736], [2.401, 7.186, 23.686], [9.506, 9.974, 16.636], [4.061, 1.842, 17.946], [8.938, 8.933, 23.306], [2.435, 5.437, 21.73], [-0.093, 1.935, 21.917], [5.154, 8.935, 21.918], [6.553, 3.629, 20.058], [8.94, 1.934, 23.307], [7.915, 1.922, 19.582], [0.104, 0.226, 18.195], [4.841, 0.184, 23.738], [5.331, 0.297, 18.284], [7.648, 0.186, 23.671], [10.088, 0.184, 23.735], [-0.124, 5.79, 16.211], [6.573, 0.196, 19.931], [7.651, 3.686, 23.684], [6.436, 7.22, 20.078], [6.271, 0.185, 22.206], [7.682, 1.942, 21.723], [8.072, 8.684, 19.757], [-0.09, 5.436, 21.922], [10.092, 3.682, 23.737], [1.356, 1.89, 17.976], [1.024, 0.185, 22.213], [8.939, 5.432, 23.309], [9.144, 5.147, 17.826], [5.004, 7.375, 16.192], [6.274, 7.185, 22.205], [7.19, 8.445, 17.963], [2.329, 5.466, 19.553], [9.142, -0.1, 19.539], [1.602, 7.29, 20.115], [2.433, 1.931, 21.731], [8.001, 5.355, 19.534], [5.155, 1.935, 21.918], [2.686, 1.977, 19.579], [0.083, 3.796, 16.114], [2.994, 8.061, 16.682], [5.892, 5.28, 14.97], [3.889, 5.652, 11.799], [1.265, 0.197, 20.04], [7.826, 1.704, 15.806], [4.963, 9.916, 14.29], [8.74, 7.084, 15.828], [6.196, 5.548, 12.314], [2.948, 9.3, 15.275], [7.986, 8.858, 16.129], [1.492, 7.006, 15.991], [2.621, 2.954, 15.859], [8.291, 0.932, 12.48], [9.936, 9.439, 13.095], [0.082, 5.907, 14.109], [4.294, 8.944, 18.315], [1.261, 8.328, 13.872], [9.07, 3.622, 19.845]]}, "run_times": ["melt and quench of 2 cells with the learned potential PET-MAD, 64 runs (162 atoms): 3,407 to 6,170 s each on 4 vCPUs (AMD EPYC).", "r²SCAN relaxation, 128 runs (162 atoms): 111 to 1,262 s each on 16 vCPUs (AMD EPYC, Intel Xeon).", "HSE06 single point, 4 runs (162 atoms): 439 to 702 s each on 16 vCPUs (AMD EPYC)."]}